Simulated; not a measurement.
{"formula": "K3TlS3", "space_group": "C2/m", "property": "relaxed structure and formation energy", "method": {"name": "r²SCAN+rVV10", "program": "dft"}, "notes": ["A learned potential took the relaxation's first steps, and DFT finished it. No distortion of lower symmetry was looked for, except any that an order of spins or orbitals brings, so the crystal may be unstable against one.", "The values with spin–orbit coupling rest on a further run, with no atom moved. All the others leave it out.", "The hull is built from a list of measured and predicted phases of these elements, in the same method. Most of those were relaxed by a learned potential and then loosely by DFT, which in a few left the potential's cell as it was.", "Without spin–orbit coupling, which lowers free atoms of Tl, Pb, Bi and Po, the cohesive energy is too high.", "A label such as K1 counts that element's sites, in the structure's order.", "The formation energy is relative to bcc K, hcp Tl and orthorhombic S₈.", "The gap in r²SCAN+rVV10 is typically 20 to 30% too narrow, by our tests."], "structure": {"cell": {"a": 8.708, "b": 13.233, "c": 7.57, "beta": 99.08}, "sites": [["K", "4g", 0, 0.1751, 0], ["K", "4h", 0, 0.2347, 0.5], ["K", "4i", 0.3916, 0, 0.1422], ["Tl", "4i", 0.1923, 0, 0.6425], ["S", "4i", 0.0997, 0, 0.3013], ["S", "8j", 0.1883, 0.3438, 0.2207]], "relaxed_in": "r²SCAN+rVV10", "before_relaxation": {"source": "a calculated one from the Open Quantum Materials Database", "space_group": "C2/m", "cell": {"a": 8.783, "b": 13.516, "c": 7.711, "beta": 99.5}, "sites": [["K", "4g", 0, 0.1769, 0], ["K", "4h", 0, 0.2366, 0.5], ["K", "4i", 0.3895, 0, 0.143], ["Tl", "4i", 0.192, 0, 0.6419], ["S", "4i", 0.0995, 0, 0.303], ["S", "8j", 0.1865, 0.3458, 0.223]]}}, "values": {"formation_energy_eV_per_atom": -1.059, "energy_above_hull_meV_per_atom": 0, "cohesive_energy_eV_per_atom": 3.11, "band_gap_eV": 2.22, "gap_is_direct": true, "least_direct_gap_eV": 2.22, "density_g_per_cm3": 3.22, "volume_Å3_per_atom": 30.77, "magnetic_order": "none", "formation_energy_with_spin_orbit_eV_per_atom": -1.057, "band_gap_with_spin_orbit_eV": 2.22, "least_direct_gap_with_spin_orbit_eV": 2.22, "dimensions_of_bonding": 3, "is_polar": false, "nearest_neighbours_Å": {"Tl–S": 2.47, "K–S": 2.98}, "neighbours": {"K1": "6 S (2 at 3.10, 2 at 3.27 and 2 at 3.41 Å) [KS₆ octahedron, uneven bonds, angles 76 to 101°]", "K2": "6 S (2 at 3.22, 2 at 3.33 and 2 at 3.62 Å) and 2 Tl at 3.61 Å [KS₆ octahedron, uneven bonds, angles 62 to 127°]", "K3": "5 S (1 at 2.98, 2 at 3.29 and 2 at 3.42 Å) and 1 K at 3.08 Å", "Tl": "4 S (2 at 2.47, 1 at 2.58 and 1 at 2.64 Å) [TlS₄, with angles of 90, 107, 114 and 118°]", "S1": "2 Tl at 2.58 and 2.64 Å (90° apart) and 5 K (1 at 2.98, 2 at 3.27 and 2 at 3.62 Å)", "S2": "1 Tl at 2.47 Å and 6 K at 3.10 to 3.42 Å"}, "shortest_distances_of_other_pairs_Å": {"Tl–Tl": 3.69}, "lowest_mixture_of_other_formulas": [{"formula": "K4Tl2S5", "space_group": "P-1", "share_of_atoms": 0.524, "formation_energy_eV_per_atom": -0.962, "structure_is_by_analogy": true}, {"formula": "K5TlS4", "space_group": "Pbca", "share_of_atoms": 0.476, "formation_energy_eV_per_atom": -1.149, "structure_is_by_analogy": true}], "energy_above_that_mixture_meV_per_atom": -8}, "notes_on_the_results": {"notes": ["Through its 4 S, Tl shares an edge with 1 Tl. That count leaves out K.", "Another structure of this formula, one built by analogy with a form of Cs₃TlS₃, in space group P2_1/c, lies 5 meV per atom below the crystal, which counts as a tie, and has nearly the same volume.", "No moments survive from a start with parallel spins.", "The band gap is direct, at Γ."], "on_the_method": {"known_error": "On compounds with a large volume per atom in our tests, it missed measured formation enthalpies by 0.06 eV per atom and volumes by 1.7% on average. Its competing phases and elements may have used any of our builds. Put on one zero, their energies agreed within 0.13 meV per atom in nine of ten, but about one magnetic run in fifty ended in another state."}}, "run_times": {"relaxation_and_ground_state": ["The learned potential PET-MAD, first guess at the structure, which DFT may not use (14 atoms): 15 s on 4 vCPUs (Intel Xeon).", "r²SCAN+rVV10 single point, 2 runs (14 atoms): 9 s (16 k-points) and 17 s (3×3×3 k-mesh, spin-polarised) on 4 vCPUs (Intel Xeon).", "r²SCAN+rVV10 single point (14 atoms, 96 k-points): 6 s on 16 vCPUs (AMD EPYC).", "r²SCAN+rVV10 relaxation (14 atoms, 3×3×3 k-mesh, 5 steps): 5 s on 16 vCPUs (AMD EPYC).", "r²SCAN+rVV10 single point with band energies (14 atoms, 3×3×3 k-mesh, bands at 44 k-points): 8 s on 16 vCPUs (AMD EPYC).", "r²SCAN+rVV10 single point with band energies (14 atoms, 3×3×3 k-mesh, bands at 10 k-points): 11 s on 4 vCPUs (Intel Xeon).", "r²SCAN+rVV10+SOC single point with band energies (14 atoms, 16 k-points, bands at 8 k-points): 10 s on 16 vCPUs (Intel Xeon).", "Together these used 11 vCPU-minutes."]}}